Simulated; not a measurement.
{"formula": "NaSbF6", "space_group": "Fm-3m", "property": "Mössbauer parameters", "of": {"nucleus": "121Sb"}, "method": {"name": "r²SCAN", "program": "dft", "known_error": "In our tests its isomer shifts missed 16 measured ones by 0.5 mm/s on average, and its quadrupole couplings missed 83 measured ones of various elements, three of them Sb's, by 10% in the median."}, "notes": ["The parameters are for atoms at rest. Velocities are for the γ ray of 37.13 keV.", "The isomer shift is against InSb, from the density at the nucleus by a straight line that is fitted to the measured shifts of 16 sites. In our tests that line put InSb itself at +0.47 mm/s, and not at zero. How well it ranks similar crystals hasn't been tested.", "The values leave out spin–orbit coupling.", "The remaining notes are on the crystal's structure and ground state.", "A real form can lie above another if it is made at high pressure or temperature. DFT can also misrank two forms, as r²SCAN puts rutile above anatase, and hcp Co above bcc.", "The gap of a halide in r²SCAN is typically 25 to 35% too narrow, by our tests."], "caution": "The crystal's structure or ground state is in some doubt; see the notes after the results.", "values": {"sites": {"Sb": {"isomer_shift_mm_per_s": 10.35, "quadrupole_coupling_mm_per_s": 0}}}, "structure": {"cell": {"a": 8.315}, "sites": [["Na", "4a", 0, 0, 0], ["Sb", "4b", 0.5, 0.5, 0.5], ["F", "24e", 0.2726, 0, 0]], "relaxed_in": "r²SCAN", "starting_structure": "a calculated one from the Materials Project"}, "ground_state": {"method": "r²SCAN", "program": "dft", "energy_above_hull_meV_per_atom": 7, "magnetic_order": "none"}, "notes_on_the_results": {"notes": ["By Löwdin's projections, Sb's valence shell holds 0.86 s and 1.43 p electrons. These counts move charge from anions to cations, so they compare only between sites with like neighbours, and to about 0.03 electron. In a few test crystals an s electron was worth about −19 mm/s of shift, and a p electron +1.", "The remaining notes are on the crystal's structure and ground state.", "The crystal lies 7 meV per atom above another structure of this formula, one built by analogy with a form of NaBiF₆, in space group R-3."]}, "run_times": {"this_property": ["r²SCAN single point with electric field gradients (8 atoms, 7×7×7 k-mesh): 4 s on 4 vCPUs (AMD EPYC).", "r²SCAN single point (8 atoms, 7×7×7 k-mesh): 5 s on 4 vCPUs (AMD EPYC).", "Together these used 36 vCPU-seconds."]}}